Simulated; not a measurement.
{"formula": "HfCrB4", "space_group": "Pbam", "property": "orbital make-up of the electronic states", "method": {"name": "r²SCAN, with Löwdin's projections of the states", "program": "our DFT code", "known_error": "In our tests on 61 crystals, our DFT code and VASP agreed within 0.05 eV on a centre and 1 point on a share nine times in ten, but another choice of orbitals often changes a share by 10 to 60% of itself, and typically moves a centre by 0.1 eV, or by 0.3 for an early metal's d and 0.7 for a metal's p."}, "notes": ["Our DFT code projects the states on free atoms' orbitals, made orthogonal by Löwdin's method, and our own script averages over energy, so counts and shares are approximate.", "A shell's centre is the mean energy of the middle 80% of its filled states, over all its element's atoms, and its marks are the means around their 10% and 90% points. Its count includes its share of the bonds, so a formally empty shell has one too.", "Energies are from the Fermi level, and states are counted down to −17 eV. A shell may have gaps between its marks, so its centre is a mean and needn't be a level. Weight in a distant band can pull a mark far out, and the centre too.", "Densities of states are of both spins, and are converged to about 5%, except beside narrow peaks and in dips. Those at the Fermi level are averaged over about 0.1 eV, so beside a steep edge they take in its tail.", "The rest of the states lies in shells that aren't named, such as most elements' outer s, or in no orbital, as between the atoms. Most metals' empty p shells aren't projected on, so their neighbours' counts and shares take in part of that weight.", "These states are calculated without spin–orbit coupling, which would split Hf 5d.", "The remaining notes are on the crystal's structure and ground state.", "r²SCAN puts the magnetic metals Cr, Fe and Co too low in energy beside many of their compounds, so one that has been made can seem unstable, most of all where that element is among its competing phases.", "r²SCAN can give a metal moments that are too large, or that the real one lacks, and can choose the wrong order."], "caution": "The crystal's structure or ground state is in some doubt; see the notes after the results.", "structure": {"cell": {"a": 5.801, "b": 11.215, "c": 3.278}, "sites": [["Hf", "4g", 0.128, 0.1496, 0], ["Cr", "4g", 0.1324, 0.4123, 0], ["B", "4h", 0.0235, 0.6941, 0.5], ["B", "4h", 0.1157, 0.548, 0.5], ["B", "4h", 0.1325, 0.968, 0.5], ["B", "4h", 0.2086, 0.813, 0.5]], "relaxed_in": "r²SCAN", "starting_structure": "a calculated one from the Alexandria database"}, "values": {"filled_shells": {"Hf 5d": {"electrons_per_atom": 2.9, "centre_eV": -4.5, "lower_mark_eV": -10.2, "upper_mark_eV": -1.3}, "Cr 3d": {"electrons_per_atom": 5.1, "centre_eV": -2.86, "lower_mark_eV": -7.2, "upper_mark_eV": -0.6}, "B 2p": {"electrons_per_atom": 2.5, "centre_eV": -5.58, "lower_mark_eV": -10.5, "upper_mark_eV": -2.5}}, "states_at_the_fermi_level_per_eV_per_atom": 0.27, "mean_states_per_eV_per_atom_in_ranges_from_the_fermi_level": {"−1.5 to 0 eV": 0.23, "−0.3 to 0 eV": 0.23, "0 to 0.3 eV": 0.26, "0 to 1.5 eV": 0.34}, "shares_at_the_fermi_level_percent": {"Cr 3d": 54, "B 2p": 23, "Hf 5d": 19, "the rest": 4}, "states_at_the_fermi_level_per_eV_per_atom_of_its_element": {"Hf 5d": 0.31, "Cr 3d": 0.89, "B 2p": 0.093}}, "ground_state": {"method": "r²SCAN", "program": "our DFT code", "energy_above_hull_meV_per_atom": 24, "magnetic_order": "ferromagnetic", "kind_of_order_is_decided_in_this_method": false}, "notes_on_the_results": {"notes": ["Within 1.5 eV of the Fermi level the density of states, per eV and atom and averaged over about 0.1 eV, is highest (0.43) at +0.85 eV. Within 1.5 eV of the Fermi level it is lowest (0.18) at −0.35 eV.", "The remaining notes are on the crystal's structure and ground state.", "The magnetic order is undecided, since the lowest states are too close to rank with confidence."]}, "run_times": {"this_property": ["Our DFT code, r²SCAN single point with density of states (24 atoms, 264 k-points, 1,440-point k-mesh for the density of states, spin-polarised): 3.9 min on 16 vCPUs (Intel Xeon)."]}}